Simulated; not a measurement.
{"fragment": "cyclo[SiSiSi]", "formula": "Si3", "face": "Rh(211)", "about": "Part of a survey of atoms and small clusters of C, B, Si and P, some with N or O, which a precursor or co-reactant might leave in the thermal atomic layer deposition of Rh on itself. The slab was cut from the crystal at rev-vdW-DF2's lattice (a = 3.811 Å), and is 8.4 Å thick, with its lowest 50% of atoms held. It has (111) terraces three atoms wide, between (100) steps. In rev-vdW-DF2's tests of this slab with Cl, CO and an adatom, a finer k-mesh than the energies' moved an energy of adsorption by up to 0.02 eV (1.3%), a wider cell (where the site was the same) by 0.006 eV (0.4%), and more held layers by 0.03 eV (1.7%), where the percentages are of those energies' mean size. The clean slab has no moment in rev-vdW-DF2, but r²SCAN+rVV10 has a magnetic state that is 2 meV an atom lower, which isn't used.", "method": "Plane-wave PAW DFT. rev-vdW-DF2 made the structures and vibrations, from starts that learned potentials proposed, and r²SCAN+rVV10, optB88-vdW and RPBE are single points on those structures. optB88-vdW is close kin to rev-vdW-DF2, so their agreement shows little, and RPBE has no dispersion, so it binds large fragments too weakly. A star marks what is adsorbed. Each fragment is alone in its cell on a clean face, where a film that grows is crowded and rough. Energies are electronic, with no zero-point energy unless they say so. The slab is Rh72, with its lowest 36 atoms held, in a cell of 1.07 nm² by 22.5 Å, with a dipole correction. Its k-mesh is 2×2 shifted for structures and 3×3 for energies, which are extrapolated from a Gaussian smearing of 0.2 eV. Each energy had a search for lower electronic states. rev-vdW-DF2's also tested for a magnet, and the other methods have spin only where it found one. Free molecules and solids were relaxed in rev-vdW-DF2 too, in cells and meshes of their own, and each method has one cutoff for them and the slab. Atoms count as bonded within 1.22 times the sum of their covalent radii plus 0.1 Å, and hollows of different stacking aren't told apart. Wavenumbers are with the slab held still, so by the reduced mass the stretch of a bond to one of its atoms is too low, by up to about half where that atom is much the lighter.", "search": "The learned potential PET-MAD relaxed 112 starts, which were made by docking it at random sites. Another learned potential relaxed 144 more starts. DFT relaxed 3 of the proposed structures.", "known_errors": ["Against 9 binding energies of H, O and small molecules on Ru, Rh and Ir, derived from measurements, the mean absolute error was 0.33 eV (29% of the mean size) in rev-vdW-DF2, 0.49 (43%) in r²SCAN+rVV10, 0.33 (29%) in optB88-vdW and 0.29 (25%) in RPBE. In rev-vdW-DF2, all of them were too strong. RPBE's error is mostly that of NH₃ and two alkanes, which it binds too weakly or not at all. In rev-vdW-DF2, 7 differences between them of over 0.2 eV (0.61 on average) were 25% off, and 100% had the right sign. So rev-vdW-DF2 missed our pass mark (0.2 eV and 25%, with differences under 50% off and 85% right in sign). Trends between faces are barely tested. No measured case had a halogen, a precursor or a large ligand, or was on Mo or a compound.", "No measured case had B, Si, P, a bare cluster or a C–C scission, and the error in an energy of formation grows with each atom.", "A random 75 early fragments were searched again, about three times as hard and from another seed. In rev-vdW-DF2 that found a state over 0.1 eV lower (3% of a mean formation energy) in 6 of them, by at most 0.8 eV. The larger ones among them had had about 50 to 65 starts on PET-MAD, where later ones have 112."], "first_starts_that_became_something_else_on_PET-MAD": {"SiSiSi*": 40, "Si2* + Si*": 35, "3 Si*": 33}, "formation_energy_eV": {"reaction": "3 SiH4(g) → cyclo[SiSiSi]* + 6 H2(g)", "rev-vdW-DF2": -3.34, "r²SCAN+rVV10": -3.32, "optB88-vdW": -3.0, "RPBE": -2.34, "range": "1.00 eV, 33% of their mean size (0.34 eV without RPBE)", "signs": "agree"}, "formation_energy_per_atom_eV": {"rev-vdW-DF2": -1.11, "r²SCAN+rVV10": -1.11, "optB88-vdW": -1.0, "RPBE": -0.78}, "in_rev-vdW-DF2": {"bonded": "Si to 2 Rh; Si to 3 Rh (×2)", "bonds_to_the_slab_Å": {"Si1–Rh(s)": [2.31, 2.31], "Si2–Rh(s)": [2.34, 2.39, 2.44], "Si3–Rh(s)": [2.34, 2.39, 2.44]}, "own_bonds_Å": {"Si1–Si2": 2.68, "Si1–Si3": 2.68, "Si2–Si3": 2.72}, "bader_charge_e": 1.7, "bader_charges_e": {"Si1": 0.62, "Si2": 0.54, "Si3": 0.54}, "work_function_eV": {"clean": 5.15, "with_it": 5.04}, "d_band_centre_of_the_bonded_atoms_when_clean_eV": -1.76, "largest_move_of_a_slab_atom_Å": 0.13, "wavenumbers_cm-1": "77 151 170 188 225 231 295 301 327", "structure_Å": "Si1 0.00 0.00 1.96; Si2 -2.45 -0.85 1.28; Si3 -0.34 -2.57 1.28; Rh(s) 1.02 -0.92 0.10; Rh(s) -1.11 0.82 0.10; Rh(s) -3.56 -0.06 -0.63; Rh(s) -1.47 -1.80 -0.68; Rh(s) 0.65 -3.50 -0.63"}, "doubts": ["Some of these results are doubtful; see the notes after them."], "notes_on_the_results": {"doubts": ["It has Si and Si 2.72 Å apart, well beyond a single bond, so they're neighbours with at most a weak bond, and parting them may be no more than a hop.", "In DFT 2 of its 3 starts didn't stay whole, and the lowest of those became Si2* + Si*, so this minimum may be a high and short-lived one, whose energy is no guide to how strongly the face binds it."]}, "run_times": ["a search for a fragment's poses with the learned potential PET-MAD (75 atoms): 299 s on 16 vCPUs (AMD EPYC).", "relaxations with a learned potential, and not DFT (75 atoms): 19 s on one shared H100.", "rev-vdW-DF2 relaxation of a slab, 4 runs (72 to 75 atoms): 34 to 92 s each on 16 vCPUs (AMD EPYC).", "rev-vdW-DF2 single point on a slab, with a search for lower electronic states, 3 runs (72 to 75 atoms): 15 to 289 s each on 16 vCPUs (AMD EPYC).", "r²SCAN+rVV10 single point on a slab, with a search for lower electronic states, 2 runs (72 to 75 atoms): 139 to 147 s each on 16 vCPUs (AMD EPYC).", "optB88-vdW single point on a slab, with a search for lower electronic states, 2 runs (72 to 75 atoms): 33 to 86 s each on 16 vCPUs (AMD EPYC).", "RPBE single point on a slab, with a search for lower electronic states, 2 runs (72 to 75 atoms): 38 to 104 s each on 16 vCPUs (AMD EPYC, Intel Xeon).", "rev-vdW-DF2 force constants of an adsorbate by finite differences in the DFT code (75 atoms): 326 s on 16 vCPUs (Intel Xeon)."]}